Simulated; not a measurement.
{"formula": "C10H11NO3S", "space_group": "P-1", "property": "relaxed structure and formation energy", "method": {"name": "r²SCAN+rVV10", "program": "dft", "known_error": "On molecular and organic crystals with hydrogen in our tests, none with a Hubbard U, it put 14 formation energies 0.1 eV per atom below their measured enthalpies, and made volumes 5% too small, on average. Its competing phases and elements may have used any of our builds. Put on one zero, their energies agreed within 0.13 meV per atom in nine of ten, but about one magnetic run in fifty ended in another state."}, "notes": ["The hull is built from a list of measured and predicted phases of these elements, in the same method. Most of those were relaxed by a learned potential and then loosely by DFT, which in a few left the potential's cell as it was.", "The formation energy leaves out zero-point energy, which matters with so much hydrogen.", "The cohesive energy is relative to free atoms, and not to free molecules.", "An organic compound can lie far above the hull and still keep, since its bonds change only over high barriers.", "The groups are judged by their atoms' distances, and leave out bonds to metals.", "A label such as C1 counts that element's sites, in the structure's order.", "The formation energy is relative to graphite, H₂ molecules, O₂ molecules, N₂ molecules and orthorhombic S₈.", "Our list of phases has no other structure of this formula, so none was compared.", "In a crystal of molecules, the gap in r²SCAN+rVV10 was typically 35 to 45% narrower than by G₀W₀ in our tests."], "values": {"formation_energy_eV_per_atom": -0.237, "energy_above_hull_meV_per_atom": 226, "cohesive_energy_eV_per_atom": 4.82, "band_gap_eV": 2.68, "gap_is_direct": false, "least_direct_gap_eV": 2.75, "density_g_per_cm3": 1.56, "volume_Å3_per_atom": 9.24, "magnetic_order": "none", "covalent_groups_of_non_metals_per_formula_unit": {"C10H11NO3S": 1}, "dimensions_of_bonding": 0, "is_polar": false, "nearest_neighbours_Å": {"C–H": 1.08, "C–O": 1.22, "C–C": 1.38, "C–N": 1.41, "O–S": 1.44}, "neighbours": {"C1": "3 H at 1.09 Å and 1 C at 1.52 Å", "C2": "2 H at 1.09 Å (110° apart), 1 C at 1.52 Å and 1 S at 1.76 Å (C–C–S 112°)", "C3": "2 H at 1.09 Å (107° apart), 1 N at 1.48 Å and 1 C at 1.52 Å (N–C–C 111°)", "C4": "1 O at 1.22 Å and 2 C at 1.46 and 1.52 Å", "C5": "3 C (1 at 1.40, 1 at 1.42 and 1 at 1.46 Å)", "C6": "2 C at 1.40 and 1.42 Å and 1 N at 1.41 Å", "C7, C8, C9 and C10": "1 H at 1.08 Å and 2 C at 1.38 to 1.40 Å (C–C–C 119 to 121°)", "H1, H2, H3, H4, H5, H6, H7, H8, H9, H10 and H11": "1 C at 1.08 to 1.09 Å", "O1": "1 C at 1.22 Å", "O2 and O3": "1 S at 1.44 Å", "N": "2 C at 1.41 and 1.48 Å (121° apart) and 1 S at 1.66 Å", "S": "2 O at 1.44 Å (118° apart), 1 N at 1.66 Å and 1 C at 1.76 Å"}, "lowest_mixture_of_other_formulas": [{"formula": "C", "share_of_atoms": 0.375}, {"formula": "H2O", "space_group": "R-3", "share_of_atoms": 0.346, "formation_energy_eV_per_atom": -1.067, "structure_is_from": "the Materials Project"}, {"formula": "(NH4)2S", "space_group": "Fm-3m", "share_of_atoms": 0.159, "formation_energy_eV_per_atom": -0.377, "structure_is_from": "OQMD"}, {"formula": "(NH4)2S5", "space_group": "P2_1/c", "share_of_atoms": 0.072, "formation_energy_eV_per_atom": -0.3, "structure_is_from": "the Materials Project"}, {"formula": "CH4", "space_group": "I-43m", "share_of_atoms": 0.048, "formation_energy_eV_per_atom": -0.258, "structure_is_from": "the Materials Project"}], "energy_above_that_mixture_meV_per_atom": 226}, "structure": {"cell": {"a": 6.808, "b": 7.927, "c": 9.454, "alpha": 100.39, "beta": 94.48, "gamma": 104.95}, "sites": [["C", "2i", -0.0003, 0.0485, 0.1924], ["C", "2i", 0.1997, 0.4384, 0.8352], ["C", "2i", 0.2173, 0.9427, 0.8465], ["C", "2i", 0.2253, 0.3863, 0.6762], ["C", "2i", 0.2484, 0.5231, 0.5887], ["C", "2i", 0.253, 0.7025, 0.6448], ["C", "2i", 0.2657, 0.4704, 0.4419], ["C", "2i", 0.2688, 0.821, 0.5502], ["C", "2i", 0.2833, 0.5882, 0.3497], ["C", "2i", 0.2836, 0.7636, 0.405], ["H", "2i", 0.0147, 0.9181, 0.142], ["H", "2i", 0.0385, 0.0662, 0.3093], ["H", "2i", 0.0372, 0.4206, 0.8463], ["H", "2i", 0.1096, 0.1504, 0.1531], ["H", "2i", 0.2567, 0.9714, 0.9637], ["H", "2i", 0.2623, 0.3582, 0.8993], ["H", "2i", 0.2669, 0.3335, 0.4037], ["H", "2i", 0.2682, 0.9578, 0.5885], ["H", "2i", 0.3298, 0.0406, 0.805], ["H", "2i", 0.297, 0.8581, 0.334], ["H", "2i", 0.2999, 0.546, 0.237], ["O", "2i", 0.2212, 0.232, 0.6276], ["O", "2i", 0.2647, 0.7207, 0.048], ["O", "2i", 0.453, 0.3168, 0.0926], ["N", "2i", 0.2382, 0.7621, 0.7919], ["S", "2i", 0.3304, 0.6625, 0.9108]], "relaxed_in": "r²SCAN+rVV10", "before_relaxation": {"source": "a measured one from the Crystallography Open Database", "space_group": "P-1", "cell": {"a": 7.027, "b": 8.045, "c": 9.588, "alpha": 99.12, "beta": 95.08, "gamma": 104.09}, "sites": [["C", "2i", 0.0036, 0.0606, 0.1989], ["C", "2i", 0.2024, 0.4478, 0.8374], ["C", "2i", 0.2066, 0.9367, 0.8431], ["C", "2i", 0.2276, 0.3978, 0.6829], ["C", "2i", 0.2509, 0.5337, 0.5945], ["C", "2i", 0.2558, 0.7075, 0.6469], ["C", "2i", 0.2684, 0.4839, 0.4508], ["C", "2i", 0.2726, 0.8249, 0.5533], ["C", "2i", 0.2862, 0.6, 0.3604], ["C", "2i", 0.2864, 0.7688, 0.4118], ["H", "2i", 0.0197, 0.9468, 0.1646], ["H", "2i", 0.0341, 0.088, 0.3008], ["H", "2i", 0.0627, 0.4313, 0.8454], ["H", "2i", 0.0914, 0.1455, 0.158], ["H", "2i", 0.2378, 0.9664, 0.9461], ["H", "2i", 0.2512, 0.3715, 0.8919], ["H", "2i", 0.2679, 0.369, 0.416], ["H", "2i", 0.2746, 0.9406, 0.5861], ["H", "2i", 0.2951, 0.0239, 0.8032], ["H", "2i", 0.2959, 0.8475, 0.3498], ["H", "2i", 0.2982, 0.5651, 0.2651], ["O", "2i", 0.2248, 0.2483, 0.6362], ["O", "2i", 0.2664, 0.7196, 0.0424], ["O", "2i", 0.4651, 0.3193, 0.0943], ["N", "2i", 0.239, 0.7638, 0.7926], ["S", "2i", 0.3289, 0.6647, 0.9094]]}}, "measured": ["Measured at an unlisted temperature: a = 7.027 Å, b = 8.045 Å, c = 9.588 Å, α = 99.12°, β = 95.08° and γ = 104.09° (Shafiq et al., Acta Crystallographica E, 2008; COD 2217815). The relaxed volume is 6.6% smaller. In the measured cell, the relaxed fractional coordinates put every atom but H within 0.14 Å of its measured place, and every H within 0.30 Å. A measured place of H is often rough, above all where it was found with X-rays, which hardly see H and put it too near the atom that it is bonded to."], "notes_on_the_results": {"notes": ["DFT reaches this structure both by itself and after a learned potential has taken the relaxation's first steps. No distortion of lower symmetry was looked for, except any that an order of spins or orbitals brings, so the crystal may be unstable against one.", "Its volume ends 7% smaller than in the measured structure from which it began. The calculation leaves out thermal and zero-point expansion.", "The strongest bonds, judged by their lengths, form separate C₁₀H₁₁O₃NS groups, and the shortest contact between those is H–O at 2.25 Å. Between atoms other than H it is C–C at 3.18 Å.", "No moments survive from a start with parallel spins.", "The band gap is indirect, from Γ to the zone-boundary point k = (0.5, 0, 0). The least direct gap lies at a point near k = (0.4, 0.02, −0.01). Here k is in the reciprocal axes of the conventional cell."]}, "run_times": {"relaxation_and_ground_state": ["The learned potential PET-MAD, first guess at the structure, which DFT may not use (52 atoms): 38 s on 4 vCPUs (AMD EPYC).", "r²SCAN+rVV10 single point, 2 runs (52 atoms, 24 k-points, spin-polarised): 13 to 16 s each on 16 vCPUs (AMD EPYC).", "r²SCAN+rVV10 relaxation, 5 runs (52 atoms): from 8 s (24 k-points, 2 steps) to 47 s (24 k-points, 14 steps) on 16 vCPUs (AMD EPYC), summing to 1.9 min.", "r²SCAN+rVV10 single point with band energies, 3 runs (52 atoms, 24 k-points): from 12 s (bands at 30 k-points) to 23 s (bands at 107 k-points) on 16 vCPUs (AMD EPYC), summing to 49 s.", "Together these used 54 vCPU-minutes."]}}